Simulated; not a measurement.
{"formula": "Mg3BiSb", "space_group": "P3m1", "property": "relaxed structure and formation energy", "method": {"name": "r²SCAN+rVV10", "program": "our DFT code", "known_error": "On compounds with a large volume per atom in our tests, it missed measured formation enthalpies by 0.06 eV per atom and volumes by 1.7% on average. Its competing phases and elements may have used one too. Put on one zero, their energies agreed within 0.13 meV per atom in nine of ten, but about one magnetic run in fifty ended in another state."}, "notes": ["A learned potential took the relaxation's first steps, and DFT finished it. No distortion of lower symmetry was looked for, except any that an order of spins or orbitals brings, so the crystal may be unstable against one.", "The values with spin–orbit coupling rest on a further run, with no atom moved. All the others leave it out. In our tests on six compounds, our DFT code and VASP differed by 0.01 eV per atom on average in the coupling's effect on the formation energy.", "The hull is built from a list of measured and predicted phases of these elements, in the same method. Most of those were relaxed by a learned potential and then loosely by DFT, which in a few left the potential's cell as it was.", "Without spin–orbit coupling, which lowers free atoms of Tl, Pb, Bi and Po, the cohesive energy is too high.", "A label such as Mg1 counts that element's sites, in the structure's order.", "Our list of phases has no other structure of this formula, so none was compared.", "The relaxed crystal is itself among the listed phases, one from the Materials Project.", "Its two gaps alone don't show whether spin–orbit coupling has inverted the bands.", "Without spin–orbit coupling, the gap in r²SCAN+rVV10 of a compound of Pb, Bi or Po can be far wider than the real one, as it is in PbTe and Bi₂Te₃.", "With spin–orbit coupling a gap in r²SCAN+rVV10 is usually too narrow, unless the bands are inverted, so it needn't be nearer the real one than the gap without."], "caution": "Some of these results are doubtful; see the notes after them.", "values": {"formation_energy_eV_per_atom": -0.396, "energy_above_hull_meV_per_atom": 6, "cohesive_energy_eV_per_atom": 2.55, "band_gap_eV": 0.43, "gap_is_direct": false, "least_direct_gap_eV": 1.07, "density_g_per_cm3": 5.02, "volume_Å3_per_atom": 26.72, "magnetic_order": "none", "formation_energy_with_spin_orbit_eV_per_atom": -0.382, "band_gap_with_spin_orbit_eV": 0.09, "least_direct_gap_with_spin_orbit_eV": 0.78, "dimensions_of_bonding": 3, "is_polar": true, "nearest_neighbours_Å": {"Mg–Sb": 2.84, "Mg–Bi": 2.87}, "neighbours": {"Mg1": "3 Sb at 2.84 Å, 1 Bi at 3.01 Å and 3 Mg at 3.27 Å", "Mg2": "3 Bi at 2.87 Å, 1 Sb at 2.92 Å and 3 Mg at 3.27 Å", "Mg3": "3 Sb at 3.11 Å and 3 Bi at 3.13 Å", "Bi": "7 Mg (3 at 2.87, 1 at 3.01 and 3 at 3.13 Å)", "Sb": "7 Mg (3 at 2.84, 1 at 2.92 and 3 at 3.11 Å)"}, "lowest_mixture_of_other_formulas": [{"formula": "Mg3Bi2", "space_group": "P-3m1", "share_of_atoms": 0.5, "formation_energy_eV_per_atom": -0.31, "structure_is_from": "the Materials Project"}, {"formula": "Mg3Sb2", "space_group": "Ia-3", "share_of_atoms": 0.5, "formation_energy_eV_per_atom": -0.492, "structure_is_from": "the Materials Project"}], "energy_above_that_mixture_meV_per_atom": 6}, "structure": {"cell": {"a": 4.599, "c": 7.295}, "sites": [["Mg", "1a", 0, 0, 0], ["Mg", "1b", "1/3", "2/3", 0.2624], ["Mg", "1c", "2/3", "1/3", 0.6403], ["Bi", "1a", 0, 0, 0.412], ["Sb", "1b", "1/3", "2/3", 0.8627]], "relaxed_in": "r²SCAN+rVV10", "before_relaxation": {"source": "a calculated one from the Materials Project", "space_group": "P3m1", "cell": {"a": 4.664, "c": 7.36}, "sites": [["Mg", "1a", 0, 0, 0], ["Mg", "1b", "1/3", "2/3", 0.2609], ["Mg", "1c", "2/3", "1/3", 0.6396], ["Bi", "1a", 0, 0, 0.4147], ["Sb", "1b", "1/3", "2/3", 0.8601]]}}, "notes_on_the_results": {"notes": ["With a gap as narrow as this crystal's, r²SCAN+rVV10 can put the wrong valley lowest, as it does in Ge.", "The formation energy is relative to hcp Mg, rhombohedral Bi and rhombohedral Sb.", "The Mg₃Sb₂ in the mixture lies 7 meV per atom below its usual form, which is in space group P-3m1 (COD 1539534).", "No moments survive from a start with parallel spins.", "The band gap is indirect, from Γ to a point near k = (0.43, 0, 0.35). The least direct gap lies at Γ. Here k is in the reciprocal axes of the conventional cell."]}, "run_times": {"relaxation_and_ground_state": ["Our DFT code, r²SCAN+rVV10 single point, 3 runs (5 atoms): from 9 s (144 k-points) to 11 s (320 k-points) on 4 vCPUs (AMD EPYC), summing to 31 s.", "Our DFT code, r²SCAN+rVV10 relaxation (5 atoms, 196 k-points, 5 steps): 13 s on 4 vCPUs (AMD EPYC).", "Our DFT code, r²SCAN+rVV10 single point with band energies, 3 runs (5 atoms, 240 k-points): from 10 s (bands at 12 k-points) to 18 s (bands at 118 k-points) on 4 vCPUs (AMD EPYC), summing to 39 s.", "Our DFT code, r²SCAN+rVV10+SOC single point with band energies (5 atoms, 144 k-points, bands at 10 k-points): 21 s on 4 vCPUs (AMD EPYC).", "Our DFT code, r²SCAN+rVV10+SOC single point with band energies (5 atoms, 144 k-points, with a search for the band edges over many further k-points): 9 s on 16 vCPUs (AMD EPYC).", "Together these used 9.3 vCPU-minutes."]}}